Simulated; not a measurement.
{"formula": "FeGaF5", "space_group": "C2/m", "property": "Bader charges", "method": {"name": "r²SCAN+U (U = 2.5 eV on Fe), with Bader's analysis of the density", "program": "our DFT code", "known_error": "In our tests on over 100 crystals, our DFT code's and VASP's mean charges of an element differed by 0.01 e in the median, and by about 0.3 e at most, in perchlorates, where our DFT code's match a calculation with all the electrons."}, "notes": ["A Bader charge is not an oxidation state: in a salt it's usually smaller, and in an alloy it also counts how the atoms share the space.", "Our own script averages the atoms' charges, and gives any maximum of the density on a bond between two like atoms of a non-metal or metalloid to those atoms.", "The remaining notes are on the crystal's structure and ground state.", "In our tests on five chlorides and bromides, the gap in r²SCAN with a U was up to 1.5 eV too narrow. We have tested no fluoride, whose gap may be several eV too narrow.", "r²SCAN+U can choose the wrong magnetic order, or give one to a crystal that really has none.", "With a U, an order of the d orbitals can distort a crystal far more than it really does."], "structure": {"cell": {"a": 9.65, "b": 3.709, "c": 6.259, "beta": 128.48}, "sites": [["Fe", "2a", 0, 0, 0], ["Ga", "2d", 0, 0.5, 0.5], ["F", "2c", 0, 0, 0.5], ["F", "4i", 0.2525, 0, 0.2934], ["F", "4i", 0.4752, 0, 0.1754]], "relaxed_in": "r²SCAN+U (U = 2.5 eV on Fe)", "starting_structure": "a calculated one from the Alexandria database"}, "values": {"mean_charges_e": {"Fe": 1.63, "Ga": 2.24, "F": -0.77}, "mean_basin_volumes_Å3": {"Fe": 10.6, "Ga": 6.2, "F": 14.2}}, "ground_state": {"method": "r²SCAN+U", "program": "our DFT code", "energy_above_hull_meV_per_atom": 27, "magnetic_order": "antiferromagnetic"}, "notes_on_the_results": {"notes": ["The remaining notes are on the crystal's structure and ground state.", "The crystal's relaxation began in space group C2/c with 14 atoms in the primitive cell, and ended within 0.03 Å of the higher symmetry of space group C2/m."]}, "run_times": {"this_property": ["Our DFT code, r²SCAN+U single point with Bader charges (28 atoms, 120 k-points, spin-polarised): 45 s on 16 vCPUs (AMD EPYC)."]}}